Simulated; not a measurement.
{"formula": "Ag2In2SeS3", "space_group": "C2", "property": "core-level binding energy in X-ray photoemission", "of": {"line": "S 2p3/2"}, "method": {"name": "HSE06 without the valence electrons' spin–orbit coupling, with a core electron taken out of one atom in a supercell of 48 atoms, and the valence electrons relaxed (ΔSCF)", "program": "dft", "known_error": "In our tests without moments, this calculation in HSE06 missed 25 measured lines of B to Ti by 0.45 eV on average, mostly on the low side."}, "notes": ["The hole leaves the supercell charged. The DFT code adds 0.28 eV for its periodic images, with the electrons' permittivity of 6.9 to 7.1 that it gives in r²SCAN.", "Counted from the valence band's top, an energy tells as much of that top as of the atom's charge, and a spectrum that is counted from the Fermi level would lie higher.", "The sites of S are numbered as the structure lists them, and a value without a site is the mean over its atoms.", "The energies are the calculation's own, with no measured line to set their scale. In the supercell, the DFT code's search for a lower state of the electrons was off. Satellites, vibrations and surfaces are left out.", "The remaining notes are on the crystal's structure and ground state.", "r²SCAN+rVV10 puts Cu's and Ag's filled d levels too high, so such a compound's gap is typically 0.6 to 1.1 eV too narrow, and can close."], "structure": {"cell": {"a": 12.827, "b": 5.879, "c": 5.974, "beta": 117.4}, "sites": [["Ag", "4c", 0.1346, 0, 0.8647], ["In", "4c", 0.1251, 0.4866, 0.377], ["Se", "2a", 0, 0.7459, 0], ["S", "2b", 0, 0.2502, 0.5], ["S", "4c", 0.2479, 0.2338, 0.2631]], "relaxed_in": "r²SCAN+rVV10", "starting_structure": "a calculated one from the Open Quantum Materials Database"}, "values": {"binding_energy_from_the_valence_band_top_eV": 160.73, "binding_energy_from_the_valence_band_top_by_site_eV": {"S1": 160.74, "S2": 160.72}, "counted_from": "the valence band's top"}, "ground_state": {"method": "r²SCAN+rVV10", "program": "dft", "energy_above_hull_meV_per_atom": 7, "magnetic_order": "none"}, "notes_on_the_results": {"notes": ["The same calculation in plain r²SCAN gives a mean of 163.20 eV. Part of that difference is the core's own, and alike in all of the element's crystals."]}, "run_times": {"this_property": ["HSE06 single point (8 atoms, 48 k-points): 22 s on 16 vCPUs (AMD EPYC).", "r²SCAN DFPT permittivity and Born charges with their ground state (8 atoms, 180 k-points, further k-points of its own for the field's response): 43 s on 16 vCPUs (AMD EPYC).", "pydefect, image-charge correction: 1 s on 4 vCPUs (AMD EPYC).", "HSE06 ΔSCF core-level binding energy from a ground state and a spin-polarised core-hole run, 2 runs (48 atoms, 9 k-points): 32 to 40 min each on 32 vCPUs.", "r²SCAN+rVV10 single point (8 atoms, 54 k-points): 12 s on 4 vCPUs (AMD EPYC).", "r²SCAN single point (8 atoms, 54 k-points): 13 s on 4 vCPUs (AMD EPYC).", "r²SCAN ΔSCF core-level binding energy from a ground state and a spin-polarised core-hole run, 2 runs (48 atoms, 9 k-points): 2.0 min each on 16 vCPUs.", "Together these used 40 vCPU-hours."]}}